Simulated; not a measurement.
{"formula": "Ba3P4", "space_group": "Fdd2", "property": "lattice thermal conductivity", "of": {"temperature_K": 300}, "method": {"name": "the phonons' Boltzmann equation with three-phonon, four-phonon and isotope scattering, and wave-like tunnelling between branches, on forces from r²SCAN+rVV10", "program": "The DFT code, phono3py 4.13 and FourPhonon 1.3, with our own scripts for the force constants", "known_error": "In our test of r²SCAN near 300 K on 44 crystals that are bonded in three dimensions, it lay typically 13% above single crystals' measured values and 50% above polycrystals', and one in ten was off by a factor of 2."}, "notes": ["The conductivity is a mean over directions, for the perfect lattice as it is at 0 K, whether or not that survives to this temperature.", "The force constants were fitted to the forces in 100 randomly displaced supercells, with Born charges found by perturbation theory with r²SCAN.", "The strongest bonds set the cubic forces' share, which says little of a loosely held atom.", "The carriers' medians are weighted by the heat that each mode carries, and that of the free path needn't be the product of the other two. These medians follow whichever modes still carry the heat, so more scattering can raise them.", "Branches are counted from the lowest at each wavevector.", "The phonons' mesh has 540 wavevectors, and a listed mode's share of the heat is that of all its equivalent wavevectors together. The modes nearest Γ also stand for the longer waves that the mesh misses, so their shares, and those of the lowest frequencies, depend on the mesh.", "Tunnelling between branches is in the conductivity, and is left out of the shares of the heat and of the medians.", "The grains' walls are taken to scatter every phonon. The values by axis within one grain have the bulk crystal's tunnelling.", "An element's sites are numbered in the order in which the structure lists them.", "Wavevectors q are in the reciprocal axes of the conventional cell."], "caution": "The crystal's structure or ground state is in some doubt; see the notes after the results.", "values": {"conductivity_W_per_m_K": 1.5, "conductivity_by_axis_W_per_m_K": {"a": 1.6, "b": 1.3, "c": 1.7}, "isotopically_pure_conductivity_W_per_m_K": 1.5, "conductivity_in_100_nm_grains_W_per_m_K": 0.99, "conductivity_by_axis_within_one_100_nm_grain_W_per_m_K": {"a": 1.0, "b": 0.84, "c": 1.1}, "frequency_below_which_heat_is_carried_in_100_nm_grains_cm-1": {"50%": 38, "90%": 91}, "percent_of_heat_by_the_lowest_three_branches_in_100_nm_grains": 63, "lattice_thermal_diffusivity_mm2_per_s": 1.2, "isochoric_heat_capacity_MJ_per_m3_K": 1.3, "heat_carriers": {"median_free_path_nm": 41, "median_speed_km_per_s": 2.0, "median_lifetime_ps": 19, "percent_of_heat_capacity_that_carries_half_the_heat": 0.47}, "frequency_below_which_heat_is_carried_cm-1": {"50%": 31, "90%": 76}, "percent_of_heat_by_frequency_cm-1": {"0 to 20": 29, "20 to 40": 38, "40 to 60": 14, "60 to 80": 10, "80 to 100": 3, "100 to 120": 3, "over 120": 2}, "percent_of_heat_by_branch": {"1": 24, "2": 24, "3": 28, "4": 4, "5": 3, "6": 3, "7 to 42": 15}, "modes_that_carry_the_most_heat": [{"branch": 3, "at": "q = (1/5, 0, 0)", "equivalent_wavevectors": 2, "frequency_cm-1": 17, "speed_km_per_s": 3.9, "lifetime_ps": 100, "percent_of_heat": 5.0}, {"branch": 1, "at": "q = (0, 1/3, 0)", "equivalent_wavevectors": 2, "frequency_cm-1": 14, "speed_km_per_s": 2.2, "lifetime_ps": 150, "percent_of_heat": 3.8}, {"branch": 3, "at": "q = (1/5, 1/3, 1/9)", "equivalent_wavevectors": 8, "frequency_cm-1": 38, "speed_km_per_s": 3.6, "lifetime_ps": 19, "percent_of_heat": 3.5}, {"branch": 3, "at": "q = (0, 1/3, 1/9)", "equivalent_wavevectors": 4, "frequency_cm-1": 34, "speed_km_per_s": 3.8, "lifetime_ps": 28, "percent_of_heat": 3.4}, {"branch": 2, "at": "q = (0, 0, 1/9)", "equivalent_wavevectors": 2, "frequency_cm-1": 13, "speed_km_per_s": 2.2, "lifetime_ps": 130, "percent_of_heat": 3.2}, {"branch": 3, "at": "q = (1/5, 0, 1/9)", "equivalent_wavevectors": 4, "frequency_cm-1": 30, "speed_km_per_s": 3.8, "lifetime_ps": 25, "percent_of_heat": 2.9}, {"branch": 1, "at": "q = (1/5, 0, 0)", "equivalent_wavevectors": 2, "frequency_cm-1": 10, "speed_km_per_s": 2.1, "lifetime_ps": 170, "percent_of_heat": 2.6}, {"branch": 1, "at": "q = (0, 0, 1/9)", "equivalent_wavevectors": 2, "frequency_cm-1": 13, "speed_km_per_s": 2.1, "lifetime_ps": 120, "percent_of_heat": 2.5}], "heat_capacity_weighted_anharmonic_linewidth_percent_of_frequency": 2.8, "cubic_forces_at_classical_thermal_displacements_percent_of_harmonic": 22, "four_phonon_percent_of_heat_carrying_phonons_scattering": 10, "tunnelling_percent_of_conductivity": 7}, "structure": {"cell": {"a": 14.838, "b": 18.179, "c": 6.19}, "sites": [["Ba", "8a", 0, 0, 0], ["Ba", "16b", 0.0055, 0.1692, 0.4922], ["P", "16b", 0.0778, 0.4968, 0.0068], ["P", "16b", 0.097, 0.1729, 0.98]], "relaxed_in": "r²SCAN+rVV10", "starting_structure": "a measured one from the Crystallography Open Database"}, "ground_state": {"method": "r²SCAN+rVV10", "program": "dft", "energy_above_hull_meV_per_atom": 0, "magnetic_order": "none"}, "notes_on_the_results": {"notes": ["The conductivity would be 13% higher without four-phonon scattering, and 3% higher in the relaxation-time approximation.", "Our own correction for the longest sound waves, which phono3py's mesh samples poorly, gives 15% of the conductivity.", "Tunnelling isn't calculated again for the mean values without four-phonon scattering, with one isotope of each element and in grains, but is held at 0.11 W/(m K).", "By the fitted force constants, the lowest optical mode at Γ is 53 cm⁻¹, moving the atoms mostly along b, with 98% of its kinetic energy on Ba (91% on Ba1); and the lowest mode of the waves that double the cell, at the zone-boundary point q = (0, 1, 0), is 38 cm⁻¹, with 77% of its kinetic energy on Ba (54% on Ba2 and 23% on Ba1) and 23% on P (12% on P1 and 11% on P2). Under 40 cm⁻¹ the fit can be off by tens of cm⁻¹, and can hide a weak instability.", "A separate calculation of its harmonic spectrum, by frozen waves, found no imaginary mode at its own wavevectors.", "The remaining notes are on the crystal's structure and ground state.", "At its size, the gap in r²SCAN+rVV10 is typically 20 to 40% too narrow, by our tests, and can be under half the real one."]}, "run_times": {"this_property": ["Drawing of randomly displaced supercells: 1 s on 4 vCPUs (Intel Xeon).", "r²SCAN+rVV10 single point, 104 runs: from 6 s (42 atoms, 4 k-points) to 41 s (70 atoms, 4 k-points) on 16 vCPUs, summing to 26 min.", "r²SCAN DFPT permittivity and Born charges with their ground state (14 atoms, 96 k-points, further k-points of its own for the field's response): 64 s on 16 vCPUs (AMD EPYC).", "phono3py and FourPhonon, phonon Boltzmann transport with three-phonon scattering and randomly sampled four-phonon processes, after a fit of force constants to given forces (14 atoms, 540 three-phonon q-points): 3.7 min on 16 vCPUs (Intel Xeon).", "Together these used 8.2 vCPU-hours."]}}